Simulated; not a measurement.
{"material": "amorphous Hf₇₅Sc₂₀Si₅ oxynitride with 50% N", "nominal_atomic_percent": {"Hf": 29.76, "N": 30.16, "O": 30.16, "Sc": 7.94, "Si": 1.98}, "how_its_cells_were_made": "The learned potential PET-MAD-S 1.6 cooled 6 melts of about 99 atoms (starting temperature 4300 to 4500 K) at 95 to 300 K/ps, with its pressure corrected to DFT's, to 45% of their starting temperature, and then to 300 K in a few ps. VASP, in r²SCAN+rVV10 without spin, then relaxed each glass's atoms and volume at 0 K. Springs kept the hot anions from pairing. So fast a quench leaves more disorder than a real glass has, and the composition may really crystallise or unmix.", "cells": 6, "density": {"method": "The volume that VASP's r²SCAN+rVV10 gave after the learned potential's quench.", "known_error": "It was 4% from the measured density (root mean square) in 45 oxide glasses and dense films.", "g_per_cm3": 8.66}, "thermal_conductivity": {"method": "Calculated by the harmonic theory of Allen and Feldman, in r²SCAN+rVV10 without spin, by our plane-wave PAW DFT code. That relaxed each cell's atoms again at its volume, to 0.003 eV/Å, and found its force constants by perturbation theory, at 500 eV and Γ. They were interpolated to 4×4×4 wavevectors, with the long-ranged forces of the Born charges. A mode's diffusivity sums its couplings to the others by the heat flux, and we gave that sum's delta function a Gaussian's standard deviation of 1.2 meV, which is four spacings of the lower half of the modes. The modes have Bose–Einstein statistics, and the structure is frozen at every temperature. Anharmonicity, the long free paths of sound waves, any electrons' heat and a film's interfaces are left out.", "known_error": "It usually reads low, and it failed its check on films. For about 55 bulk oxide glasses at room temperature, it gave a median 0.8 of the measured value, and 0.65 to 1.1 for eight in ten. About a quarter of those were measured as diffusivities, which we multiplied by our own heat capacities. For 19 oxide and nitride films the median was 0.8 too, but that range was 0.5 to 1.6, and it predicted the changes between one laboratory's films no better than assuming none. In–Zn and In–Ga–Zn oxides read 0.45 to 0.75, and no oxide of Hf or Zr could be checked. Other temperatures are nearly unchecked, and the cold values can be much lower still, as Si₃N₄'s was at 100 K.", "numerical_tests": "In tests on three to fourteen oxide cells each, other k-points, a higher cutoff or HSE06 moved the value at 300 K by under 2%. Twice the atoms moved Al₂O₃'s by 2%, and SiO₂'s by −1 ± 8%. VASP's force constants, with our own sum, agreed within 3% in two cells.", "cautions": ["Some of these results are doubtful; see the notes after them."], "at_300_k_w_per_m_k": 0.781, "its_standard_error_over_the_cells": 0.02, "by_cell_at_300_k_w_per_m_k": {"1": 0.805, "2": 0.713, "3": 0.783, "4": 0.758, "5": 0.791, "6": 0.836}, "thermal_diffusivity_at_300_k_mm2_per_s": 0.321, "by_temperature_w_per_m_k": {"100 K": 0.385, "150 K": 0.527, "200 K": 0.638, "250 K": 0.721, "300 K": 0.781, "400 K": 0.857, "500 K": 0.899, "600 K": 0.925}, "notes_on_the_results": {"cautions": ["In cell 2, the Bragg reflections are near or over our limit for a glass, so there may be some crystalline order.", "In cell 4, some interpolated modes away from Γ are imaginary, and are left out."]}}, "minimum_thermal_conductivity": {"method": "Cahill and Pohl's formula, for comparison, with the speeds of sound from Voigt's averages of VASP's r²SCAN+rVV10 elastic constants. For those a learned potential proposed how the ions follow a strain.", "known_error": "For about 75 oxides and nitrides, the value at 300 K was a median 1.0 times the measured one, and 0.7 to 1.6 for eight in ten. Such cells' Young's moduli average about a fifth under the measured ones, so the speeds are probably a tenth low.", "longitudinal_and_transverse_speeds_km_per_s": [5.1, 2.66], "at_300_k_w_per_m_k": 0.95, "at_high_temperature_w_per_m_k": 1.1}, "thermodynamics": {"method": "Our harmonic sums over the same r²SCAN+rVV10 modes of our DFT code, at constant volume.", "known_error": "They weren't checked against measurements. They leave out anharmonicity, expansion, the glass transition and the configurational entropy.", "heat_capacity_j_per_g_k": {"100 K": 0.118, "150 K": 0.175, "200 K": 0.22, "250 K": 0.255, "300 K": 0.281, "400 K": 0.314, "500 K": 0.333, "600 K": 0.345}, "vibrational_entropy_at_300_k_j_per_k_and_mole_of_atoms": 19.9, "zero_point_energy_mev_per_atom": 70.0}, "vibrations": {"method": "Our sums over the same harmonic r²SCAN+rVV10 modes and Allen–Feldman diffusivities of our DFT code, with the cells pooled. A participation ratio is 1 where all atoms share a mode's energy equally.", "known_error": "They weren't checked against measurements. In four cells of various glasses, VASP's wavenumbers agreed within about 5 cm⁻¹ (root mean square). So small a cell describes the lowest band poorly, and overstates a localised mode's participation ratio.", "columns": ["per cent of the modes", "their mean diffusivity in mm²/s", "per cent of the conductivity at 300 K", "their mean participation ratio at Γ", "per cent of the infrared intensity at Γ, by the Born charges of every cell"], "by_wavenumber_per_cm": {"0 to 100": [9.6, 0.545, 21.7, 0.22, 0.9], "100 to 200": [19.8, 0.339, 26.9, 0.27, 3.8], "200 to 300": [13.6, 0.228, 11.5, 0.3, 13.6], "300 to 400": [12.9, 0.288, 12.3, 0.31, 26.2], "400 to 500": [13.7, 0.308, 12.1, 0.31, 23.0], "500 to 600": [12.3, 0.284, 8.4, 0.29, 16.8], "600 to 700": [8.0, 0.295, 4.7, 0.26, 6.4], "700 to 800": [6.2, 0.209, 2.1, 0.17, 4.5], "800 to 900": [2.9, 0.076, 0.3, 0.06, 2.4], "900 to 1000": [1.1, 0.056, 0.1, 0.03, 2.2], "1000 to 1100": [0.1, 0.044, 0.0, 0.02, 0.2]}}, "dielectric_response": {"method": "Perturbation theory in r²SCAN+rVV10 by our DFT code, on a shifted 2×2×2 mesh, with the ions' part from the harmonic modes at Γ. One soft mode can dominate that part in a cell, so these are medians over every cell.", "known_error": "These weren't themselves checked against measurements. In 356 oxide cells both constants were a median 2% above those of a method in VASP, whose static constant erred by about 25% against measured oxides. That one was 1.6 to 1.8 times too high for five of nine films with much La or Zr, and only 0.4 to 0.6 of the four highest measured constants, those of Nb₂O₅, SrTa₂O₆, LaLuO₃ and a bismuth borate.", "electronic_dielectric_constant": 5.86, "static_dielectric_constant": 24.9, "mean_born_charges_e": {"Hf": 4.82, "N": -3.26, "O": -2.69, "Sc": 3.77, "Si": 3.35}}, "notes_on_the_results": {"remarks": ["1 of the 6 melts showed Bragg peaks at first, and ended amorphous only when cooled again, faster."]}, "run_times": ["r²SCAN+rVV10 relaxation, perturbation theory with a field and Allen–Feldman sums in our DFT code, 6 runs (96 to 101 atoms): 745 to 931 s each on 16 vCPUs (AMD EPYC)."]}